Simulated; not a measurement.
{"formula": "Ba2SrSc2O6", "space_group": "I4/mmm", "property": "spin–orbit splittings at the band edges", "method": {"name": "r²SCAN with spin–orbit coupling", "program": "dft", "known_error": "In our tests on 11 semiconductors with no atom heavier than tellurium, r²SCAN's split-off energies were typically 5% under the measured ones (in Carrier and Wei, arXiv:cond-mat/0403409), while its gaps are usually too narrow, and its spin splittings have had only one test against measurement (Sakano et al., arXiv:1205.3005)."}, "notes": ["The bands, and so the gap, were made self-consistent with spin–orbit coupling, with no atom moved.", "The crystal has an inversion, which with time reversal keeps every level twofold, so no band's spins are split.", "Coordinates of k are in the reciprocal axes of the conventional cell.", "The remaining notes are on the crystal's structure and ground state.", "The gap in r²SCAN is typically 20 to 30% too narrow, by our tests."], "values": {"r²SCAN_gap_without_the_coupling_eV": 3.03, "r²SCAN_gap_with_the_coupling_eV": 3.03, "valence_top_at": "near k = (0.5, 0.5, 0.08)", "conduction_bottom_at": "near k = (0.5, 0.5, 0.08)", "valence_spin_splitting_meV": 0, "valence_spin_splitting_coefficient_α_eV_Å": 0, "conduction_spin_splitting_meV": 0, "conduction_spin_splitting_coefficient_α_eV_Å": 0}, "structure": {"cell": {"a": 4.109, "c": 20.813}, "sites": [["Ba", "4e", 0, 0, 0.1801], ["Sr", "2a", 0, 0, 0], ["Sc", "4e", 0, 0, 0.4031], ["O", "4e", 0, 0, 0.3082], ["O", "8g", 0, 0.5, 0.079]], "relaxed_in": "r²SCAN", "starting_structure": "a calculated one from the Open Quantum Materials Database"}, "ground_state": {"method": "r²SCAN", "program": "dft", "energy_above_hull_meV_per_atom": 0, "magnetic_order": "none"}, "notes_on_the_results": {"notes": ["Without the coupling, neither edge is a threefold level that lies clear of the other bands, so no split-off energy is given."]}, "run_times": {"this_property": ["r²SCAN+SOC single point with band energies (11 atoms, 64 k-points, with a search for the band edges over many further k-points): 12 s on 16 vCPUs (AMD EPYC)."]}}